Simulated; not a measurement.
{"formula": "Ti3Nb2Al3", "space_group": "Immm", "property": "orbital make-up of the electronic states", "method": {"name": "r²SCAN, with Löwdin's projections of the states", "program": "our DFT code", "known_error": "In our tests on 61 crystals, our DFT code and VASP agreed within 0.05 eV on a centre and 1 point on a share nine times in ten, but another choice of orbitals often changes a share by 10 to 60% of itself, and typically moves a centre by 0.1 eV, or by 0.3 for an early metal's d and 0.7 for a metal's p."}, "notes": ["Our DFT code projects the states on free atoms' orbitals, made orthogonal by Löwdin's method, and our own script averages over energy, so counts and shares are approximate.", "A shell's centre is the mean energy of the middle 80% of its filled states, over all its element's atoms, and its marks are the means around their 10% and 90% points. Its count includes its share of the bonds, so a formally empty shell has one too.", "Energies are from the Fermi level, and states are counted down to −17 eV. A shell may have gaps between its marks, so its centre is a mean and needn't be a level. Weight in a distant band can pull a mark far out, and the centre too.", "Densities of states are of both spins, and are converged to about 5%, except beside narrow peaks and in dips. Those at the Fermi level are averaged over about 0.1 eV, so beside a steep edge they take in its tail.", "The rest of the states lies in shells that aren't named, such as most elements' outer s, or in no orbital, as between the atoms. Most metals' empty p shells aren't projected on, so their neighbours' counts and shares take in part of that weight."], "caution": "The crystal's structure or ground state is in some doubt; see the notes after the results.", "structure": {"cell": {"a": 3.848, "b": 4.127, "c": 16.853}, "sites": [["Ti", "2a", 0, 0, 0], ["Ti", "4j", 0.5, 0, 0.1181], ["Nb", "4i", 0, 0, 0.2446], ["Al", "2c", 0.5, 0.5, 0], ["Al", "4j", 0.5, 0, 0.3754]], "relaxed_in": "r²SCAN", "starting_structure": "a calculated one from the Alexandria database"}, "values": {"filled_shells": {"Ti 3d": {"electrons_per_atom": 2.9, "centre_eV": -1.52, "lower_mark_eV": -3.8, "upper_mark_eV": -0.3}, "Nb 4d": {"electrons_per_atom": 4.3, "centre_eV": -1.94, "lower_mark_eV": -4.0, "upper_mark_eV": -0.5}, "Al 3p": {"electrons_per_atom": 2.4, "centre_eV": -2.87, "lower_mark_eV": -6.0, "upper_mark_eV": -0.9}}, "states_at_the_fermi_level_per_eV_per_atom": 0.64, "mean_states_per_eV_per_atom_in_ranges_from_the_fermi_level": {"−1.5 to 0 eV": 0.83, "−0.3 to 0 eV": 0.68, "0 to 0.3 eV": 0.74, "0 to 1.5 eV": 0.8}, "shares_at_the_fermi_level_percent": {"Ti 3d": 54, "Nb 4d": 29, "Al 3p": 11, "the rest": 6}, "states_at_the_fermi_level_per_eV_per_atom_of_its_element": {"Ti 3d": 0.92, "Nb 4d": 0.74, "Al 3p": 0.18}}, "ground_state": {"method": "r²SCAN", "program": "our DFT code", "energy_above_hull_meV_per_atom": 64, "magnetic_order": "antiferromagnetic"}, "notes_on_the_results": {"notes": ["Within 1.5 eV of the Fermi level the density of states, per eV and atom and averaged over about 0.1 eV, is highest (1.05) at −1.45 eV. Within 1.5 eV of the Fermi level it is lowest (0.61) at +1.00 eV.", "The remaining notes are on the crystal's structure and ground state.", "DFT often gives a metal weak moments that the real one lacks, so this one's may not be real.", "In its magnetic order, a distortion strains the crystal by up to 0.4% and shifts atoms by up to 0.01 Å, which is averaged out in the structure that is given."]}, "run_times": {"this_property": ["Our DFT code, r²SCAN single point with density of states, 2 runs (16 atoms, 405 k-points, 2,304-point k-mesh for the density of states, spin-polarised): 4.0 to 4.6 min each on 16 vCPUs (AMD EPYC)."]}}